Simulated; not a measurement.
{"formula": "LaAu10Zn2", "space_group": "Fmmm", "property": "electric field gradients and quadrupole couplings", "method": {"name": "r²SCAN", "program": "dft", "known_error": "These runs use's own PAW data, which differ from the ground state's."}, "notes": ["The gradients are for atoms at rest. Vzz is the tensor's principal value of largest size. A coupling is the size of eQVzz/h, for the isotope's tabulated quadrupole moment Q (Stone, IAEA, INDC(NDS)-0833, 2021). A site's number counts its element's sites in the structure's order.", "Spin–orbit coupling is left out, which can move the gradients at and beside Au. In our tests it moved some heavy elements' by next to nothing, and Bi's in Bi₂Se₃ by over half."], "caution": "Some of these results are doubtful; see the notes after them.", "values": {"sites": {"La": {"Vzz_1e21_V_per_m2": 2.08, "asymmetry": 0.14, "isotope": "139La", "quadrupole_coupling_size_MHz": 10.3, "highest_NQR_line_MHz": 2.21}, "Au1": {"Vzz_1e21_V_per_m2": -19.3, "asymmetry": 0.84, "Vzz_axis": "at 24° to its shortest bond (to Au)", "isotope": "197Au", "quadrupole_coupling_size_MHz": 255, "highest_NQR_line_MHz": 142}, "Au2": {"Vzz_1e21_V_per_m2": -16.8, "asymmetry": 0.15, "Vzz_axis": "at 36° to its shortest bond (to Zn)", "isotope": "197Au", "quadrupole_coupling_size_MHz": 223, "highest_NQR_line_MHz": 112}, "Au3": {"Vzz_1e21_V_per_m2": 15.1, "asymmetry": 0.5, "Vzz_axis": "towards a neighbouring Au", "isotope": "197Au", "quadrupole_coupling_size_MHz": 199, "highest_NQR_line_MHz": 104}, "Zn": {"Vzz_1e21_V_per_m2": 2.78, "asymmetry": 0.33, "isotope": "67Zn", "quadrupole_coupling_size_MHz": 8.2, "highest_NQR_line_MHz": 2.41}}}, "structure": {"cell": {"a": 5.489, "b": 13.005, "c": 13.58}, "sites": [["La", "4a", 0, 0, 0], ["Au", "8e", 0.25, 0.25, 0], ["Au", "16m", 0, 0.1068, 0.3857], ["Au", "16m", 0, 0.1639, 0.1754], ["Zn", "8d", 0.25, 0, 0.25]], "relaxed_in": "r²SCAN", "starting_structure": "a calculated one from the Alexandria database"}, "ground_state": {"method": "r²SCAN", "program": "dft", "energy_above_hull_meV_per_atom": 21, "magnetic_order": "none"}, "notes_on_the_results": {"notes": ["By Löwdin's projections in the DFT code, Au1's d orbitals hold 9.74 electrons, and dxy + dx²−y² − (dxz + dyz)/2 − dz² is +0.02, with z along the axis of Vzz; Au2's d orbitals hold 9.74 electrons, and dxy + dx²−y² − (dxz + dyz)/2 − dz² is +0.02, with z along the axis of Vzz; Au3's d orbitals hold 9.77 electrons, and dxy + dx²−y² − (dxz + dyz)/2 − dz² is +0.03, with z along the axis of Vzz. These counts move charge from anions to cations, so they compare only between sites with like neighbours, and to about 0.03 electron. A positive imbalance makes Vzz more positive, but uneven p orbitals, which aren't counted, often outweigh it.", "The gradient at Au1, Au2 and Au3 is less sure than the known error says. Those of linear gold(I) were 11 to 38% too small, and those of square-planar gold(III) up to 1.9 mm/s off, most of all where the measured one is near zero.", "At La and Zn, a coarser mesh of k-points may change the gradient by up to a quarter, or by 0.04 × 10²¹ V/m² where it is small.", "Where the asymmetry is near 1, Vzz's sign and axis say little."]}, "run_times": {"this_property": ["r²SCAN single point with electric field gradients (13 atoms, 864 k-points): 2.6 min on 4 vCPUs (Intel Xeon).", "r²SCAN single point with electric field gradients on a coarser k-mesh as a check (13 atoms, 384 k-points): 1.9 min on 4 vCPUs (Intel Xeon).", "r²SCAN single point (13 atoms, 384 k-points): 19 s on 16 vCPUs (AMD EPYC).", "Together these used 23 vCPU-minutes."]}}